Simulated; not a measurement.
{"formula": "MgIn4Ga4", "space_group": "I4/mmm", "property": "optical response and colour of a metal", "method": {"name": "r²SCAN", "program": "dft", "known_error": "In our tests on 21 metals, its reflectance near 633 nm missed the measured one by 4 percentage points in the median, but by 19 to 28 in copper, TiN and AuAl₂, and in an earlier test by 38 in VN."}, "notes": ["The spectrum is that of independent particles, without local fields or spin–orbit coupling. The free electrons' damping isn't calculated, but taken as 0.1 eV. The transitions between bands are smeared by 0.1 eV, and their lifetimes, which would smooth peaks and dips, are left out.", "A reflectance is a flat surface's at normal incidence, and the colour is that of its mirror reflection in daylight. They and ε are means over polarisations. The film is free-standing and has that mean ε, and the sunlight is AM1.5G. The sphere is far smaller than the wavelength, and a value for a range is a mean over photon energy.", "The lowest plasmon is taken as the first energy at which ε₁ rises through zero with an ε₂ under 2, or under 5 if that zero is sharp. The strongest peak of energy loss can lie far higher. Over 8 eV ε₁ often grazes zero, so the plasmon can be many eV wide, and another zero could have counted. Its energy hasn't been tested against measurement."], "values": {"unscreened_plasma_energy_of_free_electrons_eV": 8.38, "polarisation_of_plasmon_and_onset": "none, as they are those of the mean ε", "lowest_plasmon_eV": 12.14, "interband_onset_eV": null, "reflectance_percent": {"450 nm": 91, "550 nm": 90, "633 nm": 90, "650 nm": 90}, "permittivity_at_633_nm": {"ε1": -48, "ε2": 19}, "interband_ε2": {"0.5 eV": 228, "0.75 eV": 132, "1 eV": 80, "1.25 eV": 56, "1.5 eV": 43, "2 eV": 18, "3 eV": 4.9, "5 eV": 1.0}, "plasmonic_quality_−ε1/ε2_at_633_nm": 2.5, "colour_CIELAB": {"L*": 96, "a*": 0, "b*": 0, "C*": 0}, "sunlight_absorbed_by_an_opaque_piece_percent": 10, "daylight_through_a_10_nm_film_percent": 11, "width_of_hyperbolic_range_eV": 0.0, "absorption_of_a_small_sphere_in_water_um2_per_um3": {"400 to 700 nm": 3.0, "700 to 1350 nm": 0.87}, "mean_interband_ε2_from_800_to_2500_nm": 98}, "structure": {"cell": {"a": 9.308, "c": 4.539}, "sites": [["Mg", "2a", 0, 0, 0], ["In", "8h", 0.3308, 0.3308, 0], ["Ga", "8i", 0.3449, 0, 0]], "relaxed_in": "r²SCAN", "starting_structure": "a calculated one from the Alexandria database"}, "ground_state": {"method": "r²SCAN", "program": "dft", "energy_above_hull_meV_per_atom": 116, "magnetic_order": "none"}, "notes_on_the_results": {"notes": ["With the transitions between bands, the lowest plasmon lies at 12.14 eV, where the mean ε₁ rises through zero and ε₂, with the free electrons' part, is 0.06.", "The mean ε₂ of the transitions between bands is already over 1 at 0.3 eV, the lowest energy that is looked at, so no onset is given. A clear window, in which it stays under 1 just above the plasmon, is looked for only where the plasmon lies under 5 eV.", "The absorption of a small sphere of it in water has no strong, clear peak between 0.5 and 5 eV, but rises to 44 μm² per μm³ by 5 eV. The sphere's plasmon needs ε₁ near −3.5 and a small ε₂."]}, "run_times": {"this_property": ["r²SCAN single point with independent-particle optics (9 atoms, 320 k-points, 80-point k-mesh for the optics, 116 bands, k·p interpolation between the k-points): 42 s on 4 vCPUs (AMD EPYC)."]}}